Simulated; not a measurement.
{"series": "Knocking O, kicked with any ligands of its own, off amorphous Al₂O₃, along the normal", "what_changes": "the face and its ending, and with them the slab", "about": "These values are gathered from the members' own records, and the series may have further members that aren't given here. A pair of members is compared in the methods that have both. The methods disagree on it if two put it in opposite orders, each by more than any stated margin, and it's otherwise too close to tell if one is within that margin. Signs are counted likewise. A percentage is null where the mean size is within the margin. Agreement between methods doesn't show that they're right.", "quantities": [{"quantity": "the least kick that takes it off, in eV", "methods_and_checks": ["Molecular dynamics in r²SCAN in VASP, on few k-points, with each threshold found to within 3%. Where surfaces are compared, each has one site, chosen for its few bonds to the host, and beside a foreign atom if any is. It needn't be the easiest site. A group's atoms all get the same velocity, and the threshold for a recoil of just one of them could be quite different. A sample was searched again in other functionals. Three thresholds in r²SCAN were checked against electron-beam damage. A threshold's largest part is the energy to free an atom, which was checked by 24 elements' cohesive energies, without zero-point or spin–orbit terms. In r²SCAN those are a mean of 0.36 eV (6%) off, and the differences between elements 0.51 eV (25%), of which 94% have the right sign. The three thresholds meet the marks that were set beforehand, and those differences miss theirs, of 20%. Neither check has a surface of this sort, so it's unchecked."], "members": [{"member": "a rearranged form of amorphous Al₂O₃ with F: O from atom 94, with 2 bonds to Al", "r²SCAN": 10.7}, {"member": "a rearranged form of amorphous Al₂O₃ with OH: H₂O from atom 87, with 1 bond to Al", "r²SCAN": 2.0}, {"member": "bare amorphous Al₂O₃: O from atom 70, with 2 bonds to Al", "note": "After a weaker kick it comes back while moving fast sideways, and might then bounce off.", "r²SCAN": 11.0}]}, {"quantity": "the frozen removal energy, in eV", "methods_and_checks": ["In VASP, on few k-points. The energy to take the kicked atoms far away with every atom frozen, theirs and the slab's, as single points on the r²SCAN structure. The slab and the free atoms are each neutral, and each the lowest that a few starting spins led to. The other methods start from r²SCAN's electronic states, and only rVV10 has long-range dispersion. Nothing relaxes, so it's more than a desorption energy. It can't be measured."], "members": [{"member": "a rearranged form of amorphous Al₂O₃ with F: O from atom 94, with 2 bonds to Al", "r²SCAN": 9.2, "r²SCAN+rVV10": 9.25, "PBEsol": 9.31, "RPBE": 8.52, "HSE06": 8.83}, {"member": "a rearranged form of amorphous Al₂O₃ with OH: H₂O from atom 87, with 1 bond to Al", "r²SCAN": 1.85, "r²SCAN+rVV10": 2.01, "PBEsol": 1.81, "RPBE": 1.12, "HSE06": 1.65}, {"member": "bare amorphous Al₂O₃: O from atom 70, with 2 bonds to Al", "r²SCAN": 8.59, "r²SCAN+rVV10": 8.64, "PBEsol": 8.73, "RPBE": 7.95, "HSE06": 8.22}], "agreement": {"margin": 0.1, "all methods": {"on_each_member's_sign": {"agree": 3, "disagree": 0}, "on_each_pair's_order": {"agree": 3, "disagree": 0}}, "r²SCAN+rVV10 against r²SCAN": {"on_each_member's_sign": {"agree": 3, "disagree": 0}, "on_each_pair's_order": {"agree": 3, "disagree": 0}, "mean_difference": 0.0867, "mean_absolute_difference_as_percent_of_the_mean_size": 1.3, "mean_absolute_difference_in_changes_between_members_as_percent_of_their_mean_size": 1.5}, "PBEsol against r²SCAN": {"on_each_member's_sign": {"agree": 3, "disagree": 0}, "on_each_pair's_order": {"agree": 3, "disagree": 0}, "mean_difference": 0.07, "mean_absolute_difference_as_percent_of_the_mean_size": 1.5, "mean_absolute_difference_in_changes_between_members_as_percent_of_their_mean_size": 2.4}, "RPBE against r²SCAN": {"on_each_member's_sign": {"agree": 3, "disagree": 0}, "on_each_pair's_order": {"agree": 3, "disagree": 0}, "mean_difference": -0.683, "mean_absolute_difference_as_percent_of_the_mean_size": 10.4, "mean_absolute_difference_in_changes_between_members_as_percent_of_their_mean_size": 1.2}, "HSE06 against r²SCAN": {"on_each_member's_sign": {"agree": 3, "disagree": 0}, "on_each_pair's_order": {"agree": 3, "disagree": 0}, "mean_difference": -0.313, "mean_absolute_difference_as_percent_of_the_mean_size": 4.8, "mean_absolute_difference_in_changes_between_members_as_percent_of_their_mean_size": 2.3}}}]}